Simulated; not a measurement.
{"formula": "MnFeCoGa", "space_group": "Pmmm", "property": "orbital make-up of the electronic states", "method": {"name": "r²SCAN, with Löwdin's projections of the states", "program": "our DFT code", "known_error": "In our tests on 61 crystals, our DFT code and VASP agreed within 0.05 eV on a centre and 1 point on a share nine times in ten, but another choice of orbitals often changes a share by 10 to 60% of itself, and typically moves a centre by 0.1 eV, or by 0.3 for an early metal's d and 0.7 for a metal's p."}, "notes": ["Our DFT code projects the states on free atoms' orbitals, made orthogonal by Löwdin's method, and our own script averages over energy, so counts and shares are approximate.", "A shell's centre is the mean energy of the middle 80% of its filled states, over all its element's atoms, and its marks are the means around their 10% and 90% points. Its count includes its share of the bonds, so a formally empty shell has one too.", "Energies are from the Fermi level, and states are counted down to −12 eV, or −17 for Ga 4s and Ga 4p. A shell may have gaps between its marks, so its centre is a mean and needn't be a level. Weight in a distant band can pull a mark far out, and the centre too.", "Densities of states are of both spins, and are converged to about 5%, except beside narrow peaks and in dips. Those at the Fermi level are averaged over about 0.1 eV, so beside a steep edge they take in its tail.", "The rest of the states lies in shells that aren't named, such as most elements' outer s, or in no orbital, as between the atoms. Most metals' empty p shells aren't projected on, so their neighbours' counts and shares take in part of that weight.", "The remaining notes are on the crystal's structure and ground state.", "r²SCAN puts the magnetic metals Cr, Fe and Co too low in energy beside many of their compounds, so one that has been made can seem unstable, most of all where that element is among its competing phases.", "r²SCAN can give a metal moments that are too large, or that the real one lacks, and can choose the wrong order."], "structure": {"cell": {"a": 3.774, "b": 3.768, "c": 3.489}, "sites": [["Mn", "1a", 0, 0, 0], ["Fe", "1f", 0.5, 0.5, 0], ["Co", "1g", 0, 0.5, 0.5], ["Ga", "1d", 0.5, 0, 0.5]], "relaxed_in": "r²SCAN", "starting_structure": "a calculated one from the Alexandria database"}, "values": {"filled_shells": {"Mn 3d": {"electrons_per_atom": 5.8, "centre_eV": -2.55, "lower_mark_eV": -4.6, "upper_mark_eV": -1.0}, "Fe 3d": {"electrons_per_atom": 6.8, "centre_eV": -2.74, "lower_mark_eV": -4.7, "upper_mark_eV": -0.8}, "Co 3d": {"electrons_per_atom": 7.7, "centre_eV": -2.73, "lower_mark_eV": -4.6, "upper_mark_eV": -1.3}, "Ga 4s": {"electrons_per_atom": 1.3, "centre_eV": -7.62, "lower_mark_eV": -9.7, "upper_mark_eV": -2.8}, "Ga 4p": {"electrons_per_atom": 2.7, "centre_eV": -3.99, "lower_mark_eV": -7.0, "upper_mark_eV": -1.4}}, "states_at_the_fermi_level_per_eV_per_atom": 0.49, "mean_states_per_eV_per_atom_in_ranges_from_the_fermi_level": {"−1.5 to 0 eV": 0.73, "−0.3 to 0 eV": 0.48, "0 to 0.3 eV": 0.49, "0 to 1.5 eV": 0.69}, "shares_at_the_fermi_level_percent": {"Fe 3d": 39, "Mn 3d": 23, "Co 3d": 19, "Ga 4p": 11, "Ga 4s": 1, "the rest": 8}, "states_at_the_fermi_level_per_eV_per_atom_of_its_element": {"Mn 3d": 0.46, "Fe 3d": 0.76, "Co 3d": 0.37, "Ga 4s": 0.014, "Ga 4p": 0.21}}, "ground_state": {"method": "r²SCAN", "program": "our DFT code", "energy_above_hull_meV_per_atom": 57, "magnetic_order": "ferromagnetic"}, "notes_on_the_results": {"notes": ["Within 1.5 eV of the Fermi level the density of states, per eV and atom and averaged over about 0.1 eV, is highest (1.30) at −1.25 eV. Within 1.5 eV of the Fermi level it is lowest (0.40) at −0.60 eV."]}, "run_times": {"this_property": ["Our DFT code, r²SCAN single point with density of states (4 atoms, 10×10×10 k-mesh, 5,491-point k-mesh for the density of states, spin-polarised): 16 s on 16 vCPUs (AMD EPYC)."]}}